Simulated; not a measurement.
{"formula": "Ba2Au3Zn2", "space_group": "Cmcm", "property": "relaxed structure and formation energy", "method": {"name": "r²SCAN", "program": "dft", "known_error": "On alloys and other crystals with few anions or none in our tests, it missed measured formation enthalpies by 0.05 eV per atom and volumes by 1.5% on average. Its competing phases and elements may have used any of our builds. Put on one zero, their energies agreed within 0.13 meV per atom in nine of ten, but about one magnetic run in fifty ended in another state."}, "notes": ["A learned potential took the relaxation's first steps, and DFT finished it. No distortion of lower symmetry was looked for, except any that an order of spins or orbitals brings, so the crystal may be unstable against one.", "The values with spin–orbit coupling rest on a further run, with no atom moved. All the others leave it out.", "The hull is built from a list of measured and predicted phases of these elements, in the same method. Most of those were relaxed by a learned potential and then loosely by DFT, which in a few left the potential's cell as it was.", "In our tests the cohesive energies of 22 transition metals missed by 0.4 eV per atom on average, and a compound carries its elements' errors in proportion.", "The states at the Fermi level are averaged over about 0.1 eV.", "A label such as Ba1 counts that element's sites, in the structure's order.", "The formation energy is relative to bcc Ba, fcc Au and hcp Zn.", "Our list of phases has no other structure of this formula, so none was compared."], "values": {"formation_energy_eV_per_atom": -0.609, "energy_above_hull_meV_per_atom": 25, "cohesive_energy_eV_per_atom": 3.08, "band_gap_eV": 0.0, "states_at_fermi_level_per_eV_per_atom": 0.51, "unenhanced_sommerfeld_coefficient_mJ_per_K2_per_mol_of_atoms": 1.19, "density_g_per_cm3": 9.22, "volume_Å3_per_atom": 25.63, "magnetic_order": "none", "formation_energy_with_spin_orbit_eV_per_atom": -0.609, "band_gap_with_spin_orbit_eV": 0.0, "states_at_fermi_level_with_spin_orbit_per_eV_per_atom": 0.47, "dimensions_of_bonding": 3, "is_polar": false, "nearest_neighbours_Å": {"Au–Zn": 2.67, "Ba–Au": 3.32}, "neighbours": {"Ba1": "9 Au (5 at 3.32 and 4 at 3.63 Å) and 4 Zn at 3.75 Å", "Ba2": "6 Au (2 at 3.32 and 4 at 3.35 Å) and 6 Zn (2 at 3.37 and 4 at 3.43 Å)", "Au1": "6 Zn (4 at 2.70 and 2 at 3.25 Å) and 3 Ba at 3.32 Å", "Au2": "1 Zn at 2.67 Å, 2 Au at 2.85 and 2.95 Å and 6 Ba (2 at 3.32, 2 at 3.35 and 2 at 3.63 Å)", "Zn": "4 Au (1 at 2.67, 2 at 2.70 and 1 at 3.25 Å), 1 Zn at 2.72 Å and 5 Ba (1 at 3.37, 2 at 3.43 and 2 at 3.75 Å) [2 more Zn at 3.67 Å]"}, "lowest_mixture_of_other_formulas": [{"formula": "Ba2Au3Zn", "space_group": "Fmmm", "share_of_atoms": 0.771, "formation_energy_eV_per_atom": -0.712, "structure_is_from": "OQMD"}, {"formula": "BaAu2Zn3", "space_group": "Cmcm", "share_of_atoms": 0.129, "formation_energy_eV_per_atom": -0.493, "structure_is_from": "our own calculations"}, {"formula": "BaZn13", "space_group": "Fm-3c", "share_of_atoms": 0.1, "formation_energy_eV_per_atom": -0.216, "structure_is_from": "the Materials Project"}], "energy_above_that_mixture_meV_per_atom": 25}, "structure": {"cell": {"a": 4.484, "b": 20.432, "c": 7.831}, "sites": [["Ba", "4c", 0, 0.054, 0.25], ["Ba", "4c", 0, 0.836, 0.25], ["Au", "4c", 0, 0.2164, 0.25], ["Au", "8f", 0, 0.4345, 0.0618], ["Zn", "8f", 0, 0.3149, 0.5761]], "relaxed_in": "r²SCAN", "before_relaxation": {"source": "a calculated one from the Alexandria database", "space_group": "Cmcm", "cell": {"a": 4.552, "b": 20.614, "c": 7.914}, "sites": [["Ba", "4c", 0, 0.0545, 0.25], ["Ba", "4c", 0, 0.8367, 0.25], ["Au", "4c", 0, 0.2177, 0.25], ["Au", "8f", 0, 0.4347, 0.0627], ["Zn", "8f", 0, 0.3136, 0.5729]]}}, "notes_on_the_results": {"notes": ["The relaxed crystal is itself among the listed phases, one from Alexandria.", "No lower state came from starting with parallel spins."]}, "run_times": {"relaxation_and_ground_state": ["The learned potential PET-MAD, first guess at the structure, which DFT may not use (14 atoms): 7 s on 4 vCPUs (AMD EPYC).", "r²SCAN single point, 2 runs (14 atoms): 20 s (135 k-points, light settings) and 27 s (36 k-points, spin-polarised) on 4 vCPUs (Intel Xeon).", "r²SCAN single point, 3 runs (14 atoms): from 10 s (135 k-points, spin-polarised, light settings) to 15 s (288 k-points) on 16 vCPUs (Intel Xeon), summing to 36 s.", "r²SCAN relaxation, 2 runs (14 atoms, 5 steps): 14 s (135 k-points) and 14 s (288 k-points) on 16 vCPUs.", "r²SCAN single point with band energies (14 atoms, 120 k-points, bands at 152 k-points): 40 s on 16 vCPUs (Intel Xeon).", "r²SCAN single point with density of states (14 atoms, 80 k-points, 640-point k-mesh for the density of states): 35 s on 16 vCPUs (Intel Xeon).", "r²SCAN+SOC single point with density of states (14 atoms, 80 k-points, 640-point k-mesh for the density of states): 72 s on 16 vCPUs (Intel Xeon).", "Together these used 60 vCPU-minutes."]}}